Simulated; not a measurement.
{"formula": "ScWN3", "space_group": "P2_1/m", "property": "Bader charges", "method": {"name": "r²SCAN, with Bader's analysis of the density", "program": "our DFT code", "known_error": "In our tests on over 100 crystals, our DFT code's and VASP's mean charges of an element differed by 0.01 e in the median, and by about 0.3 e at most, in perchlorates, where our DFT code's match a calculation with all the electrons."}, "notes": ["Sites are numbered by element in the order of the structure's list, and are given only where an element's atoms differ by 0.05 e or more.", "A Bader charge is not an oxidation state: in a salt it's usually smaller, and in an alloy it also counts how the atoms share the space.", "Our own script averages the atoms' charges, and gives any maximum of the density on a bond between two like atoms of a non-metal or metalloid to those atoms.", "The values leave out spin–orbit coupling.", "The remaining notes are on the crystal's structure and ground state.", "The gap in r²SCAN is typically 20 to 30% too narrow, by our tests."], "structure": {"cell": {"a": 5.458, "b": 3.319, "c": 7.559, "beta": 99.1}, "sites": [["Sc", "2e", 0.2328, 0.25, 0.4198], ["W", "2e", 0.3237, 0.25, 0.8229], ["N", "2e", 0.0397, 0.25, 0.6559], ["N", "2e", 0.5338, 0.25, 0.654], ["N", "2e", 0.6948, 0.25, 0.0559]], "relaxed_in": "r²SCAN", "starting_structure": "a calculated one from the Alexandria database"}, "values": {"mean_charges_e": {"Sc": 1.98, "W": 2.56, "N": -1.51}, "charges_of_unlike_sites_e": {"N1": -1.54, "N2": -1.55, "N3": -1.45}, "mean_basin_volumes_Å3": {"Sc": 9.5, "W": 11.4, "N": 15.6}}, "ground_state": {"method": "r²SCAN", "program": "our DFT code", "energy_above_hull_meV_per_atom": 28, "magnetic_order": "none"}, "run_times": {"this_property": ["Our DFT code, r²SCAN single point with Bader charges (10 atoms, 294 k-points): 21 s on 4 vCPUs (AMD EPYC)."]}}